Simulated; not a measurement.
{"formula": "Sr6YAl(BO3)6", "space_group": "R-3", "property": "shifts of the vibrations at Γ with pressure", "method": {"name": "harmonic modes at Γ, from force constants by perturbation theory in r²SCAN, in cells with 2% less and more volume, with the shape and atoms relaxed", "program": "The DFT code, with our own scripts for the modes and their slopes", "known_error": "In our tests on 14 insulators without moments, half of 62 measured slopes, all under 10 cm⁻¹ per GPa, were met within 0.4, and nine in ten within 1.1."}, "notes": ["A Grüneisen parameter is −d ln ν/d ln V, and a slope is that times the frequency over the bulk modulus, both at zero pressure and 0 K.", "In our tests, two codes' Grüneisen parameters differed by up to 0.15 for lines above 170 cm⁻¹, and mostly by up to 0.4 for those from 90 to 150, and none under 90 was compared. For a line near 90 cm⁻¹ that pressure softens fast, they were −5.9 and −4.4.", "Polar modes are taken at their transverse frequencies.", "The remaining notes are on the crystal's structure and ground state.", "The gap in r²SCAN is typically 20 to 30% too narrow, by our tests."], "values": {"highest_mode_slope_cm-1_per_GPa": 6.5, "highest_mode_gruneisen_parameter": 0.44, "least_gruneisen_parameter_of_modes_from_50_cm-1": -0.07, "modes": [{"frequency_cm-1": 96, "symmetry": "Ag", "allowed_in": "Raman", "gruneisen_parameter": 3.9, "slope_cm-1_per_GPa": 4.1, "kinetic_energy_and_motion": "Sr 87%"}, {"frequency_cm-1": 101, "symmetry": "Au", "allowed_in": "infrared", "gruneisen_parameter": 2.9, "slope_cm-1_per_GPa": 3.2, "kinetic_energy_and_motion": "Sr 87%"}, {"frequency_cm-1": 105, "symmetry": "Eg", "allowed_in": "Raman", "gruneisen_parameter": 1.8, "slope_cm-1_per_GPa": 2.1, "kinetic_energy_and_motion": "Sr 96%"}, {"frequency_cm-1": 106, "symmetry": "Eu", "allowed_in": "infrared", "gruneisen_parameter": 1.4, "slope_cm-1_per_GPa": 1.6, "kinetic_energy_and_motion": "Sr 82%"}, {"frequency_cm-1": 117, "symmetry": "Ag", "allowed_in": "Raman", "gruneisen_parameter": 1.9, "slope_cm-1_per_GPa": 2.4, "kinetic_energy_and_motion": "Sr 79%, O 20%"}, {"frequency_cm-1": 118, "symmetry": "Eu", "allowed_in": "infrared", "gruneisen_parameter": 1.8, "slope_cm-1_per_GPa": 2.4, "kinetic_energy_and_motion": "Sr 69%, Y 20%"}, {"frequency_cm-1": 125, "symmetry": "Au", "allowed_in": "infrared", "gruneisen_parameter": 3.2, "slope_cm-1_per_GPa": 4.4, "kinetic_energy_and_motion": "Sr 44%, O 30%, Y 21%"}, {"frequency_cm-1": 137, "symmetry": "Eg", "allowed_in": "Raman", "gruneisen_parameter": 2.0, "slope_cm-1_per_GPa": 3.0, "kinetic_energy_and_motion": "Sr 93%"}, {"frequency_cm-1": 145, "symmetry": "Ag", "allowed_in": "Raman", "gruneisen_parameter": 2.0, "slope_cm-1_per_GPa": 3.2, "kinetic_energy_and_motion": "Sr 93%"}, {"frequency_cm-1": 162, "symmetry": "Ag", "allowed_in": "Raman", "gruneisen_parameter": 2.5, "slope_cm-1_per_GPa": 4.4, "kinetic_energy_and_motion": "O 76%, Sr 15%; shifts BO₃ groups"}, {"frequency_cm-1": 166, "symmetry": "Eu", "allowed_in": "infrared", "gruneisen_parameter": 1.5, "slope_cm-1_per_GPa": 2.7, "kinetic_energy_and_motion": "O 39%, Y 30%, Sr 20%"}, {"frequency_cm-1": 169, "symmetry": "Au", "allowed_in": "infrared", "gruneisen_parameter": 1.9, "slope_cm-1_per_GPa": 3.5, "kinetic_energy_and_motion": "Sr 57%, O 18%, Y 18%"}, {"frequency_cm-1": 174, "symmetry": "Eg", "allowed_in": "Raman", "gruneisen_parameter": 1.39, "slope_cm-1_per_GPa": 2.6, "kinetic_energy_and_motion": "Sr 91%"}, {"frequency_cm-1": 181, "symmetry": "Au", "allowed_in": "infrared", "gruneisen_parameter": 1.42, "slope_cm-1_per_GPa": 2.8, "kinetic_energy_and_motion": "O 52%, Sr 30%"}, {"frequency_cm-1": 195, "symmetry": "Eu", "allowed_in": "infrared", "gruneisen_parameter": 1.89, "slope_cm-1_per_GPa": 4.0, "kinetic_energy_and_motion": "O 52%, Sr 31%"}, {"frequency_cm-1": 201, "symmetry": "Eg", "allowed_in": "Raman", "gruneisen_parameter": 1.44, "slope_cm-1_per_GPa": 3.2, "kinetic_energy_and_motion": "O 82%; shifts BO₃ groups"}, {"frequency_cm-1": 206, "symmetry": "Eu", "allowed_in": "infrared", "gruneisen_parameter": 1.71, "slope_cm-1_per_GPa": 3.9, "kinetic_energy_and_motion": "O 65%, Sr 26%"}, {"frequency_cm-1": 217, "symmetry": "Ag", "allowed_in": "Raman", "gruneisen_parameter": 2.08, "slope_cm-1_per_GPa": 4.9, "kinetic_energy_and_motion": "O 81%, Sr 15%"}, {"frequency_cm-1": 218, "symmetry": "Au", "allowed_in": "infrared", "gruneisen_parameter": 1.6, "slope_cm-1_per_GPa": 3.8, "kinetic_energy_and_motion": "O 66%"}, {"frequency_cm-1": 219, "symmetry": "Eg", "allowed_in": "Raman", "gruneisen_parameter": 1.83, "slope_cm-1_per_GPa": 4.4, "kinetic_energy_and_motion": "O 90%; turns BO₃ groups"}, {"frequency_cm-1": 227, "symmetry": "Eu", "allowed_in": "infrared", "gruneisen_parameter": 1.85, "slope_cm-1_per_GPa": 4.6, "kinetic_energy_and_motion": "O 76%"}, {"frequency_cm-1": 234, "symmetry": "Eg", "allowed_in": "Raman", "gruneisen_parameter": 1.38, "slope_cm-1_per_GPa": 3.5, "kinetic_energy_and_motion": "O 92%; turns BO₃ groups"}, {"frequency_cm-1": 238, "symmetry": "Ag", "allowed_in": "Raman", "gruneisen_parameter": 1.63, "slope_cm-1_per_GPa": 4.2, "kinetic_energy_and_motion": "O 86%"}, {"frequency_cm-1": 247, "symmetry": "Au", "allowed_in": "infrared", "gruneisen_parameter": 1.88, "slope_cm-1_per_GPa": 5.1, "kinetic_energy_and_motion": "O 76%"}, {"frequency_cm-1": 261, "symmetry": "Eg", "allowed_in": "Raman", "gruneisen_parameter": 1.66, "slope_cm-1_per_GPa": 4.8, "kinetic_energy_and_motion": "O 81%; shifts BO₃ groups"}, {"frequency_cm-1": 263, "symmetry": "Eu", "allowed_in": "infrared", "gruneisen_parameter": 1.47, "slope_cm-1_per_GPa": 4.2, "kinetic_energy_and_motion": "O 89%; turns BO₃ groups"}, {"frequency_cm-1": 292, "symmetry": "Au", "allowed_in": "infrared", "gruneisen_parameter": 1.31, "slope_cm-1_per_GPa": 4.2, "kinetic_energy_and_motion": "O 82%"}, {"frequency_cm-1": 301, "symmetry": "Ag", "allowed_in": "Raman", "gruneisen_parameter": 1.43, "slope_cm-1_per_GPa": 4.7, "kinetic_energy_and_motion": "O 82%; shifts BO₃ groups"}, {"frequency_cm-1": 324, "symmetry": "Eu", "allowed_in": "infrared", "gruneisen_parameter": 1.48, "slope_cm-1_per_GPa": 5.2, "kinetic_energy_and_motion": "O 81%; shifts BO₃ groups"}, {"frequency_cm-1": 326, "symmetry": "Eg", "allowed_in": "Raman", "gruneisen_parameter": 1.12, "slope_cm-1_per_GPa": 4.0, "kinetic_energy_and_motion": "O 87%; shifts BO₃ groups"}, {"frequency_cm-1": 345, "symmetry": "Ag", "allowed_in": "Raman", "gruneisen_parameter": 0.86, "slope_cm-1_per_GPa": 3.2, "kinetic_energy_and_motion": "O 88%"}, {"frequency_cm-1": 346, "symmetry": "Au", "allowed_in": "infrared", "gruneisen_parameter": 1.33, "slope_cm-1_per_GPa": 5.1, "kinetic_energy_and_motion": "O 82%"}, {"frequency_cm-1": 346, "symmetry": "Eu", "allowed_in": "infrared", "gruneisen_parameter": 1.68, "slope_cm-1_per_GPa": 6.4, "kinetic_energy_and_motion": "O 81%; turns BO₃ groups"}, {"frequency_cm-1": 354, "symmetry": "Eg", "allowed_in": "Raman", "gruneisen_parameter": 1.92, "slope_cm-1_per_GPa": 7.5, "kinetic_energy_and_motion": "O 95%; turns BO₃ groups"}, {"frequency_cm-1": 373, "symmetry": "Au", "allowed_in": "infrared", "gruneisen_parameter": 1.7, "slope_cm-1_per_GPa": 7.0, "kinetic_energy_and_motion": "O 77%; turns BO₃ groups"}, {"frequency_cm-1": 400, "symmetry": "Au", "allowed_in": "infrared", "gruneisen_parameter": 0.77, "slope_cm-1_per_GPa": 3.4, "kinetic_energy_and_motion": "Al 64%, O 32%"}, {"frequency_cm-1": 437, "symmetry": "Ag", "allowed_in": "Raman", "gruneisen_parameter": 1.22, "slope_cm-1_per_GPa": 5.9, "kinetic_energy_and_motion": "O 88%; turns BO₃ groups"}, {"frequency_cm-1": 443, "symmetry": "Eu", "allowed_in": "infrared", "gruneisen_parameter": 0.86, "slope_cm-1_per_GPa": 4.2, "kinetic_energy_and_motion": "Al 74%, O 21%; stretches Al–O"}, {"frequency_cm-1": 587, "symmetry": "Eg", "allowed_in": "Raman", "gruneisen_parameter": 0.32, "slope_cm-1_per_GPa": 2.1, "kinetic_energy_and_motion": "O 91%; bends BO₃ groups"}, {"frequency_cm-1": 589, "symmetry": "Eu", "allowed_in": "infrared", "gruneisen_parameter": 0.34, "slope_cm-1_per_GPa": 2.2, "kinetic_energy_and_motion": "O 91%; bends BO₃ groups"}, {"frequency_cm-1": 596, "symmetry": "Ag", "allowed_in": "Raman", "gruneisen_parameter": 0.36, "slope_cm-1_per_GPa": 2.4, "kinetic_energy_and_motion": "O 93%; bends BO₃ groups"}, {"frequency_cm-1": 597, "symmetry": "Au", "allowed_in": "infrared", "gruneisen_parameter": 0.29, "slope_cm-1_per_GPa": 1.9, "kinetic_energy_and_motion": "O 92%; bends BO₃ groups"}, {"frequency_cm-1": 608, "symmetry": "Eg", "allowed_in": "Raman", "gruneisen_parameter": 0.35, "slope_cm-1_per_GPa": 2.3, "kinetic_energy_and_motion": "O 90%; bends BO₃ groups"}, {"frequency_cm-1": 608, "symmetry": "Au", "allowed_in": "infrared", "gruneisen_parameter": 0.38, "slope_cm-1_per_GPa": 2.5, "kinetic_energy_and_motion": "O 85%; bends BO₃ groups"}, {"frequency_cm-1": 617, "symmetry": "Ag", "allowed_in": "Raman", "gruneisen_parameter": 0.33, "slope_cm-1_per_GPa": 2.2, "kinetic_energy_and_motion": "O 86%; bends BO₃ groups"}, {"frequency_cm-1": 628, "symmetry": "Eu", "allowed_in": "infrared", "gruneisen_parameter": 0.4, "slope_cm-1_per_GPa": 2.8, "kinetic_energy_and_motion": "O 86%; bends BO₃ groups"}, {"frequency_cm-1": 748, "symmetry": "Eu", "allowed_in": "infrared", "gruneisen_parameter": -0.07, "slope_cm-1_per_GPa": -0.6, "kinetic_energy_and_motion": "B 79%, O 21%; bends BO₃ groups"}, {"frequency_cm-1": 754, "symmetry": "Au", "allowed_in": "infrared", "gruneisen_parameter": -0.04, "slope_cm-1_per_GPa": -0.3, "kinetic_energy_and_motion": "B 77%, O 22%; bends BO₃ groups"}, {"frequency_cm-1": 764, "symmetry": "Eg", "allowed_in": "Raman", "gruneisen_parameter": -0.01, "slope_cm-1_per_GPa": -0.1, "kinetic_energy_and_motion": "B 77%, O 23%; bends BO₃ groups"}, {"frequency_cm-1": 771, "symmetry": "Ag", "allowed_in": "Raman", "gruneisen_parameter": 0.02, "slope_cm-1_per_GPa": 0.2, "kinetic_energy_and_motion": "B 74%, O 26%; bends BO₃ groups"}, {"frequency_cm-1": 930, "symmetry": "Au", "allowed_in": "infrared", "gruneisen_parameter": 0.28, "slope_cm-1_per_GPa": 2.8, "kinetic_energy_and_motion": "O 98%; stretches B–O symmetrically"}, {"frequency_cm-1": 934, "symmetry": "Eg", "allowed_in": "Raman", "gruneisen_parameter": 0.3, "slope_cm-1_per_GPa": 3.0, "kinetic_energy_and_motion": "O 99%; stretches B–O symmetrically"}, {"frequency_cm-1": 943, "symmetry": "Eu", "allowed_in": "infrared", "gruneisen_parameter": 0.3, "slope_cm-1_per_GPa": 3.1, "kinetic_energy_and_motion": "O 98%; stretches B–O symmetrically"}, {"frequency_cm-1": 951, "symmetry": "Ag", "allowed_in": "Raman", "gruneisen_parameter": 0.28, "slope_cm-1_per_GPa": 2.9, "kinetic_energy_and_motion": "O 98%; stretches B–O symmetrically"}, {"frequency_cm-1": 1212, "symmetry": "Eg", "allowed_in": "Raman", "gruneisen_parameter": 0.38, "slope_cm-1_per_GPa": 5.0, "kinetic_energy_and_motion": "B 75%, O 25%; stretches B–O antisymmetrically"}, {"frequency_cm-1": 1220, "symmetry": "Au", "allowed_in": "infrared", "gruneisen_parameter": 0.34, "slope_cm-1_per_GPa": 4.6, "kinetic_energy_and_motion": "B 76%, O 23%; stretches B–O antisymmetrically"}, {"frequency_cm-1": 1236, "symmetry": "Eu", "allowed_in": "infrared", "gruneisen_parameter": 0.23, "slope_cm-1_per_GPa": 3.1, "kinetic_energy_and_motion": "B 74%, O 26%; stretches B–O antisymmetrically"}, {"frequency_cm-1": 1280, "symmetry": "Ag", "allowed_in": "Raman", "gruneisen_parameter": 0.2, "slope_cm-1_per_GPa": 2.8, "kinetic_energy_and_motion": "B 73%, O 27%; stretches B–O antisymmetrically"}, {"frequency_cm-1": 1286, "symmetry": "Eg", "allowed_in": "Raman", "gruneisen_parameter": 0.37, "slope_cm-1_per_GPa": 5.2, "kinetic_energy_and_motion": "B 73%, O 27%; stretches B–O antisymmetrically"}, {"frequency_cm-1": 1304, "symmetry": "Eu", "allowed_in": "infrared", "gruneisen_parameter": 0.51, "slope_cm-1_per_GPa": 7.3, "kinetic_energy_and_motion": "B 72%, O 28%; stretches B–O antisymmetrically"}, {"frequency_cm-1": 1307, "symmetry": "Au", "allowed_in": "infrared", "gruneisen_parameter": 0.38, "slope_cm-1_per_GPa": 5.5, "kinetic_energy_and_motion": "B 73%, O 26%; stretches B–O antisymmetrically"}, {"frequency_cm-1": 1338, "symmetry": "Ag", "allowed_in": "Raman", "gruneisen_parameter": 0.44, "slope_cm-1_per_GPa": 6.5, "kinetic_energy_and_motion": "B 68%, O 32%; stretches B–O antisymmetrically"}], "bulk_modulus_GPa": 91, "percent_change_of_axes_for_1_percent_of_volume": {"a": 0.4, "c": 0.2}}, "structure": {"cell": {"a": 12.164, "c": 9.089}, "sites": [["Sr", "18f", 0.042, 0.4725, 0.3045], ["Y", "3a", 0, 0, 0], ["Al", "3b", 0, 0, 0.5], ["B", "18f", 0.0573, 0.1901, 0.244], ["O", "18f", 0.0088, 0.2633, 0.195], ["O", "18f", 0.0312, 0.8701, 0.151], ["O", "18f", 0.0413, 0.1494, 0.3884]], "relaxed_in": "r²SCAN", "starting_structure": "a calculated one from the Materials Cloud three-dimensional crystals database, as copied in the data set Massive Atomic Diversity"}, "ground_state": {"method": "r²SCAN", "program": "dft", "energy_above_hull_meV_per_atom": 0, "magnetic_order": "none"}, "notes_on_the_results": {"notes": ["A separate calculation of its harmonic spectrum, by frozen waves, found no imaginary mode at its own wavevectors."]}, "run_times": {"this_property": ["r²SCAN relaxation in a fixed cell, 5 runs (32 atoms, 100 k-points): from 13 s (4 steps) to 32 s (6 steps) on 16 vCPUs (AMD EPYC), summing to 96 s.", "r²SCAN DFPT Γ-point phonons with their ground state, 3 runs (32 atoms, 3×3×3 k-mesh): 41 to 45 s each on 16 vCPUs (AMD EPYC), summing to 2.2 min.", "Together these used 61 vCPU-minutes."]}}